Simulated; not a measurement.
{"formula": "La2MnScS5", "space_group": "Cmc2_1", "property": "magnetic moments under pressure", "method": {"name": "r²SCAN, from cells of slightly less and more volume with the shape and atoms relaxed, at 0 K", "program": "dft", "known_error": "In our tests of r²SCAN on three strongly magnetic metals, the net moment's fall with pressure was within 12% of the measured one in two of them, but three times too small in YFe₂, and in 29 crystals whose d ln m/d ln V was 1 or more, another meta-GGA found no magnetic order in half, and typically differed by a factor of two in the rest."}, "notes": ["The remaining notes are on the crystal's structure and ground state.", "Without a U, r²SCAN can turn an insulating sulfide or selenide with moments into a metal, as r²SCAN did GaV₄S₈ in our tests, though most such metals had no gap in HSE06 either.", "r²SCAN can give a metal moments that are too large, or that the real one lacks, and can choose the wrong order."], "structure": {"cell": {"a": 3.927, "b": 16.695, "c": 11.937}, "sites": [["La", "4a", 0, 0.114, 0], ["La", "4a", 0, 0.1338, 0.3771], ["Mn", "4a", 0, 0.4489, 0.2359], ["Sc", "4a", 0, 0.2022, 0.6713], ["S", "4a", 0, 0.0505, 0.6305], ["S", "4a", 0, 0.288, 0.0249], ["S", "4a", 0, 0.3124, 0.3212], ["S", "4a", 0, 0.3561, 0.6845], ["S", "4a", 0, 0.4947, 0.9138]], "relaxed_in": "r²SCAN", "starting_structure": "a calculated one from the Alexandria database"}, "values": {"log_moment_slope_with_log_volume": 0.21, "hydrostatic_bulk_modulus_GPa": 73.9}, "ground_state": {"method": "r²SCAN", "program": "dft", "energy_above_hull_meV_per_atom": 33, "magnetic_order": "antiferromagnetic"}, "notes_on_the_results": {"notes": ["With 2% less and more volume (steps of 0.02 in ln V), and the shape and atoms relaxed, in the same magnetic order, the pressure changes by +1.54 and −1.41 GPa, which is a bulk modulus of 73.9 GPa. Each 1% of volume changes a by 0.24%, b by 0.41% and c by 0.34%.", "The integral of the spin density's size, which is 0.53 μB per atom, changes by −0.43% when squeezed and by +0.41% when stretched, so d ln m/d ln V is 0.21."]}, "run_times": {"this_property": ["r²SCAN relaxation in a fixed cell, 9 runs (36 atoms, 140 k-points, spin-polarised): from 4.7 min (3 steps) to 19 min (4 steps) on 16 vCPUs, summing to 2.1 h."]}}